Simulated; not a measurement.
{"formula": "LaAuS2", "space_group": "Pbcm", "property": "Mössbauer parameters", "of": {"nucleus": "197Au"}, "method": {"name": "r²SCAN", "program": "dft", "known_error": "Those of linear gold(I) were 11 to 38% too small, and those of square-planar gold(III) up to 1.9 mm/s off, most of all where the measured one is near zero."}, "notes": ["Spin–orbit coupling is left out, which can move the gradients at and beside Au. In our tests it moved some heavy elements' by next to nothing, and Bi's in Bi₂Se₃ by over half.", "The remaining notes are on the crystal's structure and ground state.", "The gap in r²SCAN is typically 20 to 30% too narrow, by our tests."], "caution": "The crystal's structure or ground state is in some doubt; see the notes after the results.", "structure": {"cell": {"a": 6.344, "b": 7.392, "c": 7.866}, "sites": [["La", "4d", 0.1612, 0.0373, 0.25], ["Au", "4c", 0.4963, 0.25, 0], ["S", "4c", 0.9234, 0.25, 0], ["S", "4d", 0.3947, 0.4047, 0.25]], "relaxed_in": "r²SCAN", "starting_structure": "a calculated one from the Open Quantum Materials Database"}, "values": {"sites": {"Au": {"isomer_shift_mm_per_s": null, "quadrupole_splitting_mm_per_s": 4.88, "Vzz_1e21_V_per_m2": 41.9, "asymmetry": 0.79, "Vzz_axis": "at 88° to its shortest bond (to S)"}}}, "ground_state": {"method": "r²SCAN", "program": "dft", "energy_above_hull_meV_per_atom": 42, "magnetic_order": "none"}, "notes_on_the_results": {"notes": ["The parameters are for atoms at rest. Velocities are for the γ ray of 77.3 keV. The splitting has the sign of eQVzz, for the ground level's tabulated quadrupole moment Q of +547 mb (Stone, IAEA, INDC(NDS)-0833, 2021).", "At Au the isomer shift comes out as +1.53 mm/s.", "By Löwdin's projections in the DFT code, Au's d orbitals hold 9.63 electrons, and dxy + dx²−y² − (dxz + dyz)/2 − dz² is −0.08, with z along the axis of Vzz. These counts move charge from anions to cations, so they compare only between sites with like neighbours, and to about 0.03 electron. A positive imbalance makes Vzz more positive, but uneven p orbitals, which aren't counted, often outweigh it.", "The isomer shift is against a source in Pt, from the density at the nucleus by a straight line that is fitted to the measured shifts of 12 sites. It misses those by nearly a fifth of their range, so the shift isn't given as a value.", "The remaining notes are on the crystal's structure and ground state.", "The crystal's relaxation began in space group P2_1/c with 16 atoms in the primitive cell, and ended within 0.03 Å of the higher symmetry of space group Pbcm.", "Another structure of this formula, one from Alexandria in space group Pnnm, lies 28 meV per atom below the crystal."]}, "run_times": {"this_property": ["r²SCAN single point with electric field gradients (16 atoms, 120 k-points): 26 s on 4 vCPUs (Intel Xeon).", "r²SCAN single point (16 atoms, 120 k-points): 27 s on 4 vCPUs (AMD EPYC).", "Together these used 3.5 vCPU-minutes."]}}